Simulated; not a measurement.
{"what": "The least recoil energy that knocks SiCl off a surface, as in sputtering and in the ion step of plasma atomic layer etching", "surface": "Si(100)-(2×1), with one H on each dimer atom, then modified (H replaced by Cl: 6 in the cell, or 5.1 per nm²)", "kick": "It's given to the group SiCl, led by its Si, along the outward normal. All its atoms get the same velocity, whereas a real collision usually hits one. Of a recoil of the Si alone, only 44% would be the motion of the group as a whole, so its threshold could be quite different.", "series": "Other records change the material, its ending, the modifier, its coverage, the kicked atoms or the angle.", "method": "Born–Oppenheimer molecular dynamics in plane-wave PAW DFT, with r²SCAN in VASP, a cutoff of 400 eV and no dipole correction. It has a shifted 2×2 mesh, Gaussian smearing of 0.08 eV, whose free energy it follows, and the PAW files Cl, H and Si.", "search": "The kicked atoms are given one common velocity, and the rest start still, at 0 K. Velocity Verlet moves them on VASP's forces, with no thermostat and a time step that keeps each move under about 0.1 Å. As bonds stretch, the electrons are solved again from spin-polarised starts, and a lower state is taken. A trial near the threshold then goes back to about where that state became the lower. The energy that it still gains is added to the outward motion of the kicked atoms and their ligands. A trial ends once the leading atom has turned back, or has come clear, with whatever it carries, by 2.5 Å more than the covalent radii's sum and at least 4 Å, or by 0.8 Å less once it's over the whole slab and pulled by under 0.2 eV/Å. One that does neither in 1.6 ps or 700 steps, or that nears the slab's next image, counts as not leaving. One that is clear counts as leaving if it has energy to spare. That is its kinetic energy along the normal, less the binding that remains and the numerical drift of the total energy, of which a hot molecule, or one with atoms that weren't kicked, is charged only its rise's share. The binding comes from the slab and the fragment calculated apart, each neutral and as it stands. Kicks are tried until one that takes it off and one that doesn't lie within 6%. That assumes that a stronger kick never does less, which can fail where the atom runs into others or can take them with it. Where that seemed likely, a weaker kick was tried too.", "limits": "This is one site and one direction, and counts only the first flight. What leaves is taken to be neutral, and the electrons stay in their lowest state that was found. Their total spin is free to change, which a real flight may be too quick for, and would then cost more. There are no vibrations, which would spread the threshold, and no spin–orbit coupling, which would lower it for a heavy open-shell atom. It isn't the ion energy at which sputtering begins, since an ion passes on only part of its energy, and that has to be turned outwards.", "check_against_measurements": "Three thresholds in r²SCAN were checked against electron-beam damage. A threshold's largest part is the energy to free an atom, which was checked by 24 elements' cohesive energies, without zero-point or spin–orbit terms. In r²SCAN those are a mean of 0.36 eV (6%) off, and the differences between elements 0.51 eV (25%), of which 94% have the right sign. The three thresholds meet the marks that were set beforehand, but those differences miss theirs, of 20%, so a comparison between elemental solids is rough. Si's own cohesive energy is 4.67 eV, 0.2% over its sublimation enthalpy at 298 K (CODATA, 1989). Its bonds to other elements weren't checked.", "slab": "Cl₆H₁₈Si₅₆, over 118 Å². The slab was cut from the bulk crystal, with 7 atomic layers and an H-capped back. The lowest 2 layers and their H are held. Of the surface before its modification: This is the flat monohydride, whereas a wafer that was last cleaned in HF is rougher and richer in H. The modified layer is the lowest, in r²SCAN+rVV10 in our DFT code, of those that learned potentials proposed after 6,192 trial structures. A plasma leaves a layer that is less ordered, and often thicker. Its lattice is r²SCAN+rVV10's, from our DFT code. Its free atoms were relaxed in r²SCAN in VASP, to a largest force of 0.03 eV/Å.", "threshold_in_r²SCAN": {"eV": 9.3, "between_eV": [9.056, 9.554], "found": "as the middle of those two kicks, to within 2.7%", "the_Si_leaves_just_above_it_as": "SiCl", "ratio_to_the_frozen_removal_energy": 1.49, "note": "After a kick of 9.056 eV, SiCl turns back, with any bonds to the slab stretched far or broken. It then still has 0.7 eV of sideways motion, and wasn't followed further, so it might bounce off, and a kick under this threshold remove it in the end."}, "the_kicked_atoms": {"about": "In r²SCAN, before the kick. Bonds are judged by distance, up to 1.25 times the covalent radii's sum, but none is counted between a compound's cations, and only one for an H on a non-metal. Bader's charges scatter by about 0.1 e between like atoms, and divide a bond between the host's own atoms unreliably.", "kicked_mass_Da": 63.5, "depth_of_the_Si_under_the_highest_atom_Å": 1.93, "bonds_to_the_rest_Å": {"Si–Si": [2.35, 2.36, 2.42]}, "bonds_within_the_group_Å": {"Si–Cl": [2.06]}, "Bader_charges_e": {"the_kicked_Si": 0.66, "the_whole_group": -0.08, "mean_of_the_atoms_that_hold_it": {"Si": 0.27}}, "the_slab's_gap_on_these_k_points_eV": 1.59}, "frozen_removal_energy": {"about": "The energy to take the kicked atoms far away with every atom frozen, theirs and the slab's, as single points on the r²SCAN structure. The slab and the free atoms are each neutral, and each the lowest that a few starting spins led to. The other methods start from r²SCAN's electronic states, and only rVV10 has long-range dispersion. Nothing relaxes, so it's more than a desorption energy.", "eV": {"r²SCAN": 6.25, "r²SCAN+rVV10": 6.51, "PBEsol": 6.19, "RPBE": 5.43, "HSE06": 6.3}, "the_methods": "agree that it costs energy", "spread_eV": 1.08, "spread_%_of_r²SCAN's": 17.3, "moments_in_r²SCAN_μB": {"free SiCl": 1, "the slab that is left": 1.0}}, "trials_in_r²SCAN": [{"kick_eV": 9.056, "outcome": "the Si turned back, while still moving fast sideways", "after_fs": 279, "steps_calculated": 130, "highest_rise_of_the_group's_centre_Å": 3.65, "gained_by_changes_of_spin_state_eV": 0.03, "drift_of_the_total_energy_%_of_the_kick": 2.1}, {"kick_eV": 9.554, "outcome": "SiCl leaves", "after_fs": 183, "steps_calculated": 101, "highest_rise_of_the_group's_centre_Å": 4.27, "kinetic_energy_along_the_normal_eV": 0.38, "binding_that_remains_eV": 0.17, "spare_eV": 0.16, "gained_by_changes_of_spin_state_eV": 0.05, "drift_of_the_total_energy_%_of_the_kick": 1.1}, {"kick_eV": 9.608, "outcome": "SiCl leaves", "after_fs": 179, "steps_calculated": 93, "highest_rise_of_the_group's_centre_Å": 4.28, "kinetic_energy_along_the_normal_eV": 0.44, "binding_that_remains_eV": 0.21, "spare_eV": 0.19, "gained_by_changes_of_spin_state_eV": 0.06, "drift_of_the_total_energy_%_of_the_kick": 1.0}, {"kick_eV": 11.32, "outcome": "SiCl leaves", "after_fs": 111, "steps_calculated": 65, "highest_rise_of_the_group's_centre_Å": 4.29, "drift_of_the_total_energy_%_of_the_kick": 0.7}], "the_slowest_flight_that_left": {"about": "In r²SCAN, after the kick of 9.554 eV. The rise, the kinetic energy and the pull are along the normal, for the centre of mass of the kicked atoms with any ligands that hung on them, less any that have broken away. Their moment is that within the PAW spheres, which hold only part of it.", "columns": ["fs", "rise_Å", "kinetic_energy_eV", "the_cell's_potential_energy_eV", "pull_back_eV_per_Å", "moment_μB"], "rows": [[9.71, 0.51, 8.58, 0.95, 3.45, 0.0], [20.17, 1.01, 6.46, 2.78, 4.72, 0.0], [33.78, 1.55, 3.98, 4.8, 3.91, 0.0], [49.14, 2.03, 2.61, 5.99, 2.04, 0.0], [68.94, 2.54, 1.78, 6.62, 1.54, 0.02], [93.14, 3.04, 1.12, 6.59, 1.07, 0.0], [121.74, 3.51, 0.69, 7.13, 0.86, 0.0], [161.34, 4.02, 0.45, 7.24, 0.35, 0.23]], "hardest_pull_eV_per_Å": 4.81, "at_a_rise_of_Å": 1.17, "as_SiCl_comes_clear": {"angle_from_the_normal_deg": 41, "kinetic_energy_of_its_sideways_motion_eV": 0.29, "kinetic_energy_of_its_rotation_and_vibration_eV": 0.69, "kinetic_energy_of_the_slab_eV": 1.18, "largest_move_of_an_atom_of_the_slab_Å": 1.41}}, "tests_of_the_method": {"The frozen removal energy in r²SCAN on a Γ-centred 3×3 mesh": {"eV": 6.25, "difference_eV": 0.0, "difference_%": 0.0}}, "structure": {"about": "In Å, with atoms counted from 0.", "cell": [[10.872, 0.0, 0.0], [0.0, 10.872, 0.0], [0.0, 0.0, 24.9]], "symbols": ["Si", "Si", "Si", "Si", "Si", "Si", "Si", "Si", "Si", "Si", "Si", "Si", "Si", "Si", "Si", "Si", "H", "H", "H", "H", "H", "H", "H", "H", "H", "H", "H", "H", "H", "H", "H", "H", "Si", "Si", "Si", "Si", "Si", "Si", "Si", "Si", "Si", "Si", "Si", "Si", "Si", "Si", "Si", "Si", "Si", "Si", "Si", "Si", "Si", "Si", "Si", "Si", "Si", "Si", "Si", "Si", "Si", "Si", "Si", "Si", "Si", "Si", "Si", "Si", "Si", "Si", "Si", "Si", "Cl", "Cl", "H", "Cl", "Cl", "H", "Cl", "Cl"], "positions": [[5.436, 5.436, 2.928], [8.154, 8.154, 2.928], [5.436, 0.0, 2.928], [8.154, 2.718, 2.928], [0.0, 5.436, 2.928], [2.718, 8.154, 2.928], [0.0, 0.0, 2.928], [2.718, 2.718, 2.928], [9.513, 6.795, 4.287], [1.359, 9.513, 4.287], [9.513, 1.359, 4.287], [1.359, 4.077, 4.287], [4.077, 6.795, 4.287], [6.795, 9.513, 4.287], [4.077, 1.359, 4.287], [6.795, 4.077, 4.287], [4.63, 4.63, 2.006], [6.242, 6.242, 2.006], [7.348, 7.348, 2.006], [8.959, 8.959, 2.006], [4.632, 10.068, 2.0], [6.239, 0.804, 2.0], [7.35, 1.914, 2.0], [8.957, 3.522, 2.0], [0.804, 6.239, 2.0], [10.068, 4.632, 2.0], [3.522, 8.957, 2.0], [1.914, 7.35, 2.0], [0.806, 0.806, 2.006], [10.066, 10.066, 2.006], [1.912, 1.912, 2.006], [3.524, 3.524, 2.006], [8.176, 5.413, 5.642], [0.024, 8.132, 5.644], [8.132, 0.024, 5.644], [10.851, 2.739, 5.644], [2.694, 5.458, 5.644], [5.413, 8.176, 5.642], [2.739, 10.851, 5.644], [5.458, 2.694, 5.644], [1.359, 6.794, 7.083], [4.076, 9.513, 7.077], [1.359, 1.359, 6.927], [4.075, 4.075, 6.919], [6.795, 6.795, 6.917], [9.514, 9.514, 6.919], [6.795, 1.359, 7.083], [9.513, 4.076, 7.077], [-0.007, 5.437, 8.477], [2.725, 8.152, 8.477], [-0.001, -0.002, 8.246], [2.72, 2.719, 8.246], [5.434, 5.434, 8.232], [8.156, 8.155, 8.232], [5.438, -0.007, 8.477], [8.152, 2.724, 8.477], [4.162, 6.73, 9.72], [6.859, 9.427, 9.721], [4.014, 1.423, 9.726], [6.731, 4.161, 9.72], [9.428, 6.858, 9.72], [1.294, 9.575, 9.726], [9.575, 1.294, 9.727], [1.423, 4.013, 9.726], [3.229, 4.938, 10.925], [5.944, 7.645, 10.964], [2.217, 0.5, 10.938], [4.94, 3.228, 10.926], [7.647, 5.941, 10.965], [10.361, 8.649, 10.926], [8.651, 10.359, 10.925], [0.503, 2.214, 10.936], [8.126, 10.818, 12.868], [2.77, 5.464, 12.867], [8.038, 5.55, 12.347], [2.734, 10.854, 12.867], [10.822, 8.122, 12.868], [5.553, 8.035, 12.346], [-0.012, 2.73, 12.867], [5.466, 2.768, 12.868]], "held_atoms": [0, 1, 2, 3, 4, 5, 6, 7, 8, 9, 10, 11, 12, 13, 14, 15, 16, 17, 18, 19, 20, 21, 22, 23, 24, 25, 26, 27, 28, 29, 30, 31], "kicked_atoms": [66, 75], "direction_of_the_kick": [0, 0, 1], "moves_of_over_0.2_Å_by_the_end_of_the_trial_at_9.554_eV": {"Si 37": [0.15, -0.15, 0.0], "Si 56": [0.1, -0.17, 0.11], "Si 57": [0.17, -0.09, 0.12], "Si 58": [-0.15, -0.32, -0.1], "Si 59": [-0.04, -0.14, 0.2], "Si 60": [0.14, 0.05, 0.2], "Si 61": [0.33, 0.15, -0.1], "Si 62": [0.03, 0.07, 0.31], "Si 63": [-0.07, -0.03, 0.31], "Si 64": [0.03, -0.14, 0.15], "Si 66": [0.15, -0.17, 4.47], "Si 67": [-0.11, -0.31, 0.09], "Si 69": [0.31, 0.12, 0.09], "Si 70": [0.15, -0.03, 0.14], "Si 71": [-0.41, 0.41, 0.64], "Cl 75": [-1.26, 1.26, 4.11], "Cl 76": [0.0, 0.12, 0.17], "Cl 78": [-0.99, 0.99, 0.11], "Cl 79": [-0.12, 0.0, 0.17]}}, "run_times": ["r²SCAN relaxation in VASP (80 atoms): 178 s on 32 vCPUs (Intel Xeon).", "single point in VASP (r²SCAN), 7 runs (78 to 80 atoms): 109 to 502 s each on 32 vCPUs (AMD EPYC, Intel Xeon).", "single points of a free atom or molecule in VASP, in several spin states (r²SCAN), 4 runs (2 atoms): 36 to 62 s each on 16 vCPUs (AMD EPYC).", "a leg of a r²SCAN trajectory in VASP, 10 runs (80 atoms): 1,369 to 4,753 s each on 32 vCPUs (AMD EPYC, Intel Xeon).", "single points in VASP (r²SCAN, r²SCAN+rVV10, PBEsol, RPBE), 2 runs (78 to 80 atoms): 126 to 433 s each on 32 vCPUs (AMD EPYC).", "single points of a free atom or molecule in VASP, in several spin states (r²SCAN, r²SCAN+rVV10, PBEsol, RPBE) (2 atoms): 73 s on 16 vCPUs (AMD EPYC).", "r²SCAN single point in VASP, with Bader's charges by critic2 (80 atoms): 87 s on 32 vCPUs (Intel Xeon).", "single points in VASP (r²SCAN, HSE06), 2 runs (78 to 80 atoms): 1,042 to 1,357 s each on 32 vCPUs (AMD EPYC, Intel Xeon).", "single points of a free atom or molecule in VASP, in several spin states (r²SCAN, HSE06) (2 atoms): 87 s on 16 vCPUs (AMD EPYC)."]}